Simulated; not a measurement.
{"formula": "V2CrPd8", "space_group": "C2/m", "property": "orbital make-up of the electronic states", "method": {"name": "r²SCAN, with Löwdin's projections of the states", "program": "our DFT code", "known_error": "In our tests on 61 crystals, our DFT code and VASP agreed within 0.05 eV on a centre and 1 point on a share nine times in ten, but another choice of orbitals often changes a share by 10 to 60% of itself, and typically moves a centre by 0.1 eV, or by 0.3 for an early metal's d and 0.7 for a metal's p."}, "notes": ["Our DFT code projects the states on free atoms' orbitals, made orthogonal by Löwdin's method, and our own script averages over energy, so counts and shares are approximate.", "A shell's centre is the mean energy of the middle 80% of its filled states, over all its element's atoms, and its marks are the means around their 10% and 90% points. Its count includes its share of the bonds, so a formally empty shell has one too.", "Energies are from the Fermi level, and states are counted down to −12 eV, or −17 for V 3d and Cr 3d. A shell may have gaps between its marks, so its centre is a mean and needn't be a level. Weight in a distant band can pull a mark far out, and the centre too.", "Densities of states are of both spins, and are converged to about 5%, except beside narrow peaks and in dips. Those at the Fermi level are averaged over about 0.1 eV, so beside a steep edge they take in its tail.", "The rest of the states lies in shells that aren't named, such as most elements' outer s, or in no orbital, as between the atoms. Most metals' empty p shells aren't projected on, so their neighbours' counts and shares take in part of that weight.", "The remaining notes are on the crystal's structure and ground state.", "r²SCAN puts the magnetic metals Cr, Fe and Co too low in energy beside many of their compounds, so one that has been made can seem unstable, most of all where that element is among its competing phases.", "r²SCAN can give a metal moments that are too large, or that the real one lacks, and can choose the wrong order."], "structure": {"cell": {"a": 13.849, "b": 3.936, "c": 6.169, "beta": 106.55}, "sites": [["V", "4i", 0.2754, 0, 0.3532], ["Cr", "2a", 0, 0, 0], ["Pd", "4i", 0.0985, 0, 0.4575], ["Pd", "4i", 0.1808, 0, 0.9169], ["Pd", "4i", 0.3562, 0, 0.8007], ["Pd", "4i", 0.4543, 0, 0.2705]], "relaxed_in": "r²SCAN", "starting_structure": "a calculated one from the Alexandria database"}, "values": {"filled_shells": {"V 3d": {"electrons_per_atom": 3.7, "centre_eV": -2.03, "lower_mark_eV": -4.7, "upper_mark_eV": -0.2}, "Cr 3d": {"electrons_per_atom": 4.8, "centre_eV": -1.63, "lower_mark_eV": -4.3, "upper_mark_eV": -0.3}, "Pd 4d": {"electrons_per_atom": 9.3, "centre_eV": -3.1, "lower_mark_eV": -4.9, "upper_mark_eV": -1.1}}, "states_at_the_fermi_level_per_eV_per_atom": 0.67, "mean_states_per_eV_per_atom_in_ranges_from_the_fermi_level": {"−1.5 to 0 eV": 1.17, "−0.3 to 0 eV": 0.92, "0 to 0.3 eV": 0.72, "0 to 1.5 eV": 0.74}, "shares_at_the_fermi_level_percent": {"Pd 4d": 39, "V 3d": 35, "Cr 3d": 12, "the rest": 15}, "states_at_the_fermi_level_per_eV_per_atom_of_its_element": {"V 3d": 1.28, "Cr 3d": 0.86, "Pd 4d": 0.36}}, "ground_state": {"method": "r²SCAN", "program": "our DFT code", "energy_above_hull_meV_per_atom": 19, "magnetic_order": "ferrimagnetic", "kind_of_order_is_decided_in_this_method": false}, "notes_on_the_results": {"notes": ["Within 1.5 eV of the Fermi level the density of states, per eV and atom and averaged over about 0.1 eV, is highest (1.42) at the lower end of that range. Within 1.5 eV of the Fermi level it is lowest (0.63) at +1.15 eV."]}, "run_times": {"this_property": ["Our DFT code, r²SCAN single point with density of states (11 atoms, 600 k-points, 3,179-point k-mesh for the density of states, spin-polarised): 2.1 min on 16 vCPUs (AMD EPYC)."]}}